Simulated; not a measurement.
{"formula": "Ba4FeTaO8", "space_group": "Cmmm", "property": "effective masses", "method": {"name": "r²SCAN+U without spin–orbit coupling or phonons, as the bare bands' conductivity masses, averaged over each edge's carriers at 300 K", "program": "The DFT code and BoltzTraP2 26.3.1"}, "notes": ["A carrier's mass is the harmonic mean over directions.", "The distance to the next band is the least at one k-point, among the states within 0.1 eV of the edge.", "The masses are averaged over magnetic domains.", "The moments are held in their order, which a real crystal may have lost at 300 K. Another order, even of nearly the same energy, can halve or double a heavy mass.", "Values are capped at 50 mₑ. A heavier mass is only rough, and the interpolation's noise can make it far too light.", "These masses can depend strongly on the U, and with the same U two codes differed by a quarter in one of our tests. Real carriers in such a crystal may hop as small polarons, which are left out.", "The remaining notes are on the crystal's structure and ground state.", "In our tests on oxides, the gap in r²SCAN with a U missed measured ones by 0.5 eV on average, and was about as often too wide as too narrow.", "r²SCAN+U can choose the wrong magnetic order, or give one to a crystal that really has none."], "caution": "Some of these results are doubtful; see the notes after them.", "structure": {"cell": {"a": 5.761, "b": 13.352, "c": 5.758}, "sites": [["Ba", "4i", 0, 0.3531, 0], ["Ba", "4j", 0, 0.1445, 0.5], ["Fe", "2a", 0, 0, 0], ["Ta", "2c", 0.5, 0, 0.5], ["O", "4i", 0, 0.1522, 0], ["O", "4j", 0, 0.3489, 0.5], ["O", "8o", 0.2556, 0, 0.2566]], "relaxed_in": "r²SCAN+U (U = 2.5 eV on Fe)", "starting_structure": "a calculated one, made by putting other elements into a structure from the Materials Project or the Crystallography Open Database and relaxing it with the learned potential PET-OMat"}, "values": {"electron_mass_mₑ": 2.7, "electron_masses_by_direction_mₑ": {"along c": 1.0, "along a": 9.7, "along b": "over 50"}, "electron_density_of_states_mass_mₑ": 5.5, "effective_density_of_conduction_states_at_300_K_per_cm3": 3.2e+20, "distance_to_the_next_conduction_band_of_its_spin_eV": 0.29, "hole_mass_mₑ": 12, "hole_masses_by_direction_mₑ": {"along c": 8.8, "along a": 9.6, "along b": 38}, "hole_density_of_states_mass_mₑ": 12, "effective_density_of_valence_states_at_300_K_per_cm3": 1e+21, "distance_to_the_next_valence_band_of_its_spin_eV": 0.31}, "ground_state": {"method": "r²SCAN+U", "program": "dft", "energy_above_hull_meV_per_atom": 0, "magnetic_order": "antiferromagnetic"}, "notes_on_the_results": {"notes": ["Electrons: 1.00 mₑ along c, 9.65 along a and 8000 along b, with a harmonic mean of 2.71. Their density-of-states mass, with all bands and valleys, is 5.46 mₑ. At the edge's own wavevector, the next band of its spin lies 0.42 eV higher. Among the states within 0.1 eV of the edge, that vertical distance falls to about 0.29 eV.", "The magnetic cell is twice as large as the crystal's primitive cell. That folds the bands, so the next band can be the same one, brought from another wavevector."], "on_the_method": {"known_error": "We have no test on magnets or on bands as narrow as its holes', whose masses depend strongly on the functional and the U, and whose real carriers often hop as small polarons."}}, "run_times": {"this_property": ["r²SCAN+U single point with band energies, 6 runs (28 atoms, 120 k-points, spin-polarised): from 37 s (bands at 1 k-point) to 2.3 min (bands at 320 k-points) on 16 vCPUs (AMD EPYC), summing to 9.8 min.", "BoltzTraP2, band interpolation and Boltzmann transport (28 atoms, 14 bands, 499 irreducible k-points): 5 s on 4 vCPUs (Intel Xeon).", "Together these used 2.6 vCPU-hours."]}}